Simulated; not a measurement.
{"formula": "Ca2ScPuN4", "space_group": "P2/m", "property": "effective masses", "method": {"name": "r²SCAN without spin–orbit coupling or phonons, as the bare bands' conductivity masses, averaged over each edge's carriers at 300 K", "program": "The DFT code and BoltzTraP2 26.3.1", "known_error": "We have no test on magnets or on f bands, whose masses depend strongly on the functional."}, "notes": ["A carrier's mass is the harmonic mean over directions.", "The distance to the next band is the least at one k-point, among the states within 0.1 eV of the edge.", "The moments are held in their order, which a real crystal may have lost at 300 K. Another order, even of nearly the same energy, can halve or double a heavy mass.", "In reality an actinide's 5f bands are much changed by spin–orbit coupling and by correlation, which are left out, so the figures for any edge that is made of them are only a rough guide.", "The remaining notes are on the crystal's structure and ground state.", "A partly filled 5f shell has several states in r²SCAN, and a calculation can end in one that is up to 0.1 eV per atom above the lowest, with another gap and another ranking of the magnetic orders.", "r²SCAN puts the filled 5f levels of plutonium too high and the empty ones too low, so the real gap may be much wider than r²SCAN's.", "r²SCAN can choose the wrong magnetic order, or give one to a crystal that really has none."], "caution": "Some of these results are doubtful; see the notes after them.", "values": {"electron_mass_mₑ": 1.8, "electron_masses_by_direction_mₑ": {"at 2° from a": 0.97, "along b": 2.2, "at 2° from the normal to the ab plane": 6.8}, "electron_density_of_states_mass_mₑ": 2.4, "effective_density_of_conduction_states_at_300_K_per_cm3": 9e+19, "distance_to_the_next_conduction_band_of_its_spin_eV": 0.05, "hole_mass_mₑ": 1.2, "hole_masses_by_direction_mₑ": {"along b": 0.52, "at 15° from the normal to the bc plane": 2.2, "at 15° from c": 7.2}, "hole_density_of_states_mass_mₑ": 1.8, "effective_density_of_valence_states_at_300_K_per_cm3": 5.9e+19, "distance_to_the_next_valence_band_of_its_spin_eV": 0.14}, "structure": {"cell": {"a": 5.725, "b": 3.439, "c": 5.874, "beta": 107.08}, "sites": [["Ca", "1a", 0, 0, 0], ["Ca", "1e", 0.5, 0.5, 0], ["Sc", "1f", 0, 0.5, 0.5], ["Pu", "1g", 0.5, 0, 0.5], ["N", "2m", 0.2545, 0, 0.7088], ["N", "2n", 0.2512, 0.5, 0.2772]], "relaxed_in": "r²SCAN", "starting_structure": "a calculated one from the Alexandria database"}, "ground_state": {"method": "r²SCAN", "program": "dft", "energy_above_hull_meV_per_atom": 12, "magnetic_order": "antiferromagnetic", "kind_of_order_is_decided_in_this_method": false}, "notes_on_the_results": {"notes": ["The gap of these bands, 0.69 eV, is well under HSE06's, 1.68, so their edges may be other states than the real ones, or have other shapes.", "The magnetic cell is twice as large as the crystal's primitive cell. That folds the bands, so the next band can be the same one, brought from another wavevector.", "The remaining notes are on the crystal's structure and ground state.", "The ground state's moments on plutonium are the spins alone, without the orbital moments that spin–orbit coupling brings. The real moments on plutonium, and their order, may be quite different, or they may vanish."]}, "run_times": {"this_property": ["r²SCAN single point with band energies, 5 runs (16 atoms, 432 k-points, spin-polarised): from 74 s (bands at 67 k-points) to 5.2 min (bands at 255 k-points) on 16 vCPUs, summing to 13 min.", "BoltzTraP2, band interpolation and Boltzmann transport (16 atoms, 10 bands, 576 irreducible k-points): 7 s on 4 vCPUs (AMD EPYC).", "Together these used 3.5 vCPU-hours."]}}